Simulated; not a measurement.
{"formula": "V2Ni5Ru", "space_group": "Pbam", "property": "plasma frequency and Fermi velocity", "method": {"name": "r²SCAN", "program": "The DFT code and BoltzTraP2 26.3.1", "known_error": "In our tests on 28 metals, its plasma frequencies missed the measured ones by 13% in the median and were mostly too high, most of all in the magnets Fe and FeSn, at 1.7 and 2.6 times the measured."}, "notes": ["BoltzTraP2 interpolated the bands from 3500 irreducible k-points. The sums over the Fermi surface are at 300 K, without spin–orbit coupling. The plasma frequency is Drude's, unscreened. All electrons are taken to have one mean free path λ, which isn't calculated. Correlations that make electrons heavier are left out."], "values": {"plasma_frequency_eV": 2.45, "rms_fermi_velocity_1e5_m_per_s": 2.7, "resistivity_times_mean_free_path_1e-16_ohm_m2": 27.9, "lowest_plasma_frequency_eV": 2.32, "highest_plasma_frequency_eV": 2.53, "resistivity_times_mean_free_path_along_best_axis_1e-16_ohm_m2": 27.1, "resistivity_times_mean_free_path_along_worst_axis_1e-16_ohm_m2": 29.6}, "structure": {"cell": {"a": 5.091, "b": 10.136, "c": 3.508}, "sites": [["V", "4g", 0.2418, 0.3755, 0], ["Ni", "2b", 0, 0, 0.5], ["Ni", "4g", 0.2335, 0.1302, 0], ["Ni", "4h", 0.0214, 0.7526, 0.5], ["Ru", "2d", 0, 0.5, 0.5]], "relaxed_in": "r²SCAN", "starting_structure": "a calculated one from the Alexandria database"}, "ground_state": {"method": "r²SCAN", "program": "dft", "energy_above_hull_meV_per_atom": 14, "magnetic_order": "none"}, "notes_on_the_results": {"notes": ["The plasma frequency is 2.53 eV along b, 2.50 along a and 2.32 along c, with a root mean square of 2.45. On their own k-mesh, these sums have 0.36 states per eV and atom at the Fermi level.", "The resistivity times λ is 27.1 × 10⁻¹⁶ Ω m² along a, 27.2 along b and 29.6 along c, with a harmonic mean of 27.9."]}, "run_times": {"this_property": ["r²SCAN single point with band energies, 29 runs (16 atoms, 252 k-points): from 22 s to 56 s (both of those: bands at 292 k-points) on 16 vCPUs, summing to 18 min.", "BoltzTraP2, band interpolation and Boltzmann transport, 4 runs (16 atoms): from 6 s (15 bands, 88 irreducible k-points) to 13 s (15 bands, 1,285 irreducible k-points) on 4 vCPUs (AMD EPYC), summing to 32 s.", "BoltzTraP2, band interpolation and Boltzmann transport (16 atoms, 15 bands, 3,500 irreducible k-points): 43 s on 32 vCPUs (AMD EPYC).", "Together these used 5.1 vCPU-hours."]}}